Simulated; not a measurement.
{"title": "The resistivity that dilute B adds to NiSi", "method": "Plane-wave PAW DFT in our DFT code, at 570 eV with a Fermi–Dirac smearing of 0.1 eV. In a small cell of 64 sites, r²SCAN relaxed each defect from one or more shaken starts with no symmetry, and the lowest end was searched for lower electronic and magnetic states in each functional but LAK, which is run without spin, and only where r²SCAN finds no moment. A moment that gains under 0.01 eV is dropped. That form, and up to two within 0.2 eV of it, were then relaxed with their symmetry held in a large cell of 192 sites at the crystal's own lattice, which chose between them. The resistivity is that of a lone defect in the infinite metal, to all orders in the large cell's self-consistent potential (on 3×3×3 k-points), and is averaged over its equivalent sites and orientations. One at.% is one defect for each 100 of the crystal's atoms. Between the sites, a separate search in that small cell began from the host's own relaxed interstitials, with the guest in the place of a neighbouring host atom. Up to five of its lowest new ends were further starts, and were ranked in the large cell too. One is taken if it's lower by about 0.02 eV or more. PBEsol, RPBE and LAK take the same structure, scaled to their own volume of the crystal. It's the cold, dilute limit, with no phonons, clusters or Kondo effect, and with no spin–orbit coupling unless that is named.", "our tests": "In our r²SCAN tests on about ten symmetric defects in six good metals, a denser mesh or a smearing of 0.04 eV changed the resistivity by at most 2%, and a cell of half the size by at most 4% (or 5% for one very weak scatterer). On 28 impurities' places, about twice as many fresh starts of the same kinds found nothing lower by more than about 0.01 eV, but other kinds of start often did. The functionals' spread is no bound on the error. Every guest between the sites also had a separate search, which began with it in a host atom's place. That found a lower form for about one in twelve, all in compounds, and their records give that form or tell of it. About half of all the guests between the sites also had a wider search in VASP, which led to a form lower than ours for about 4% of them, so some of the rest probably have one too. Where H, B, C, N, O, F, P, S, Cl or Ar stands for a host atom, it was also searched from farther off that site. That found a lower form or pair at about one site in five, as their records say. Other guests had that search only in a few roomy hosts. About 600 of the searched sites also had a wider search in VASP, which led to a still lower form or pair at about 4% of them, so some of the rest probably have one too.", "lab check": "This method passed its lab check on elemental metals. The main method differed from the measured residual resistivities of 67 solutes and vacancies, in 12 elemental metals, by 30% on average, where our limit for passing is 35%. The 6 vacancies were off by a factor of 1.6 on average (5 too high), and the 12 solutes in cobalt by a factor of 1.6 on average (11 too low). The worst was a magnetic solute, too low by a factor of 4.9 in r²SCAN, but within a quarter in three other functionals. The main method differed from 6 less certain values, among them Ru's only two, by a factor of 2.3 on average. We found no measurement for Rh, Ir or a compound.", "host": {"formula": "NiSi", "structure": "MnP type", "space group": "Pnma (62)", "a, b and c in r²SCAN, Å": [5.112, 3.343, 5.573]}, "defects": [{"defect": "B between the sites", "the added resistivity in the dilute limit, in µΩ·cm per at.%, as a mean over directions": {"r²SCAN": 11.6, "PBEsol": 11.2, "RPBE": 11.1, "LAK": 12.1}, "the methods' range, as % of their mean": 9, "that resistivity along each axis, in r²SCAN": {"a": 9.12, "b": 12.2, "c": 13.6}, "that resistivity from the small cell, in r²SCAN": {"relaxed": 12.1}, "the relaxed defect, in r²SCAN": {"nearest atoms' distances from it, Å (and those of their sites in the perfect crystal)": ["1 Ni at 2.10 (2.14)", "2 Si at 2.10 (1.93)", "1 Si at 2.12 (1.94)", "1 Si at 2.15 (1.94)", "2 Ni at 2.22 (2.31)", "2 Ni at 2.28 (2.36)", "1 Ni at 2.43 (2.46)"], "largest move of a host atom, Å": 0.21, "swelling of the crystal at a fixed number of sites, Å³, from the stress": 5.8, "Bader charge, e": -1.1, "host atoms' median Bader charges, e": {"Ni": -0.52, "Si": 0.52}}, "search": {"starts": 8, "of which ended in this form": 5, "next lowest ends, in r²SCAN": [{"eV higher, in the large cell": 0.1, "nearest atoms": {"Si": 4, "Ni": 2}, "shortest distance, Å": 2.02}, {"eV higher, in the small cell": 0.38, "nearest atoms": {"Ni": 3, "Si": 3}, "shortest distance, Å": 1.89}]}}, {"defect": "B bound to a vacancy on the Ni site", "the added resistivity in the dilute limit, in µΩ·cm per at.%, as a mean over directions": {"r²SCAN": 30.4, "PBEsol": 30.0, "RPBE": 30.6, "LAK": 30.9}, "the methods' range, as % of their mean": 3, "that resistivity along each axis, in r²SCAN": {"a": 26.0, "b": 25.1, "c": 40.1}, "that resistivity from the small cell, in r²SCAN": {"relaxed": 29.1, "with the host's atoms left on their sites": 25.4}, "the relaxed defect, in r²SCAN": {"nearest atoms' distances from it, Å (and those of their sites in the perfect crystal)": ["2 Si at 2.00 (1.90)", "1 Ni at 2.07 (2.02)", "1 Si at 2.08 (2.29)", "1 Si at 2.12 (2.24)"], "largest move of a host atom, Å": 0.31, "distance from the site's middle, Å": 0.72, "swelling of the crystal at a fixed number of sites, Å³, from the stress": 1.6, "Bader charge, e": -1.94, "host atoms' median Bader charges, e": {"Ni": -0.52, "Si": 0.52}}, "search": {"starts": 7, "of which ended in this form": 6, "next lowest ends, in r²SCAN": [{"eV higher, in the small cell": 0.63, "nearest atoms": {"Si": 4, "Ni": 2}, "shortest distance, Å": 1.96}]}}, {"defect": "B on the Si site", "the added resistivity in the dilute limit, in µΩ·cm per at.%, as a mean over directions": {"r²SCAN": 3.07, "PBEsol": 2.89, "RPBE": 2.88, "LAK": 3.2}, "the methods' range, as % of their mean": 11, "that resistivity along each axis, in r²SCAN": {"a": 2.23, "b": 4.0, "c": 2.98}, "that resistivity from the small cell, in r²SCAN": {"relaxed": 3.06, "with the host's atoms left on their sites": 0.967}, "the relaxed defect, in r²SCAN": {"nearest atoms' distances from it, Å (and those of their sites in the perfect crystal)": ["1 Ni at 2.07 (2.18)", "2 Ni at 2.17 (2.37)", "1 Ni at 2.25 (2.27)", "2 Ni at 2.32 (2.41)", "2 Si at 2.56 (2.62)"], "largest move of a host atom, Å": 0.22, "distance from the site's middle, Å": 0.11, "swelling of the crystal at a fixed number of sites, Å³, from the stress": -6.8, "Bader charge, e": -0.17, "host atoms' median Bader charges, e": {"Ni": -0.52, "Si": 0.52}}, "search": {"starts": 7, "of which ended in this form": 7}}], "where it sits": {"about": "Each place's energy over the lowest one's, in eV, with any host atom that it replaces returned to the crystal. Vibrations are left out, and this doesn't say how much dissolves. The energies depend on the host's chemical potentials, and are given at the two outer bounds, where one of its own point defects costs nothing. A compound that forms a second phase first can stop an eV or more short of either. A functional is left out if those defects lack it, or if in it they would form by themselves. A place that is lowest at both bounds is lowest at any composition, and otherwise these don't settle it.", "at the bound that is rich in Ni": {"between the sites": {"r²SCAN": 1.93, "PBEsol": 1.83, "RPBE": 1.66}, "bound to a vacancy on the Ni site": {"r²SCAN": 2.96, "PBEsol": 2.99, "RPBE": 2.59}, "on the Si site": {"r²SCAN": 0.0, "PBEsol": 0.0, "RPBE": 0.0}}, "at the bound that is rich in Si": {"between the sites": {"r²SCAN": 1.07, "PBEsol": 0.89, "RPBE": 0.94}, "bound to a vacancy on the Ni site": {"r²SCAN": 0.0, "PBEsol": 0.0, "RPBE": 0.0}, "on the Si site": {"r²SCAN": 1.25, "PBEsol": 1.13, "RPBE": 1.15}}, "halfway between those": {"between the sites": {"r²SCAN": 0.87, "PBEsol": 0.79, "RPBE": 0.72}, "bound to a vacancy on the Ni site": {"r²SCAN": 0.85, "PBEsol": 0.93, "RPBE": 0.72}, "on the Si site": {"r²SCAN": 0.0, "PBEsol": 0.0, "RPBE": 0.0}}}, "series": ["The resistivity of B between the sites in conductors for wiring", "The resistivity of foreign atoms between the sites of NiSi", "The resistivity of B in place of an atom in conductors for wiring", "The resistivity of foreign atoms on the Ni site of NiSi", "The resistivity of foreign atoms on the Si site of NiSi"], "structures, in r²SCAN": {"crystal": {"primitive vectors, Å": [[0.0, -3.3428, 0.0], [-5.1118, 0.0, 0.0], [0.0, 0.0, -5.5733]], "atoms, Å": ["Ni -5.0729 -2.5071 -1.7332", "Ni -2.5949 -0.8357 -4.5198", "Ni -0.039 -0.8357 -3.8401", "Ni -2.517 -2.5071 -1.0535", "Si -4.1978 -2.5071 -5.1098", "Si -3.47 -0.8357 -2.3232", "Si -0.914 -0.8357 -0.4635", "Si -1.6419 -2.5071 -3.2501"], "supercell, in primitive vectors": [[-3, 2, 0], [-3, -2, 0], [3, 0, 2]]}, "B between the sites": {"place in the crystal, Å": [-1.528, -0.836, -2.3], "nearest atoms, from there": ["B 0 0 0", "Si -0.09 1.815 -1.052", "Si -0.09 -1.815 -1.052", "Ni 1.458 0 -1.514", "Si -2.123 0 0.005", "Si 0.676 0 2.04", "Ni -0.969 1.593 1.214", "Ni -0.969 -1.593 1.214", "Ni 1.529 1.588 0.571", "Ni 1.529 -1.588 0.571", "Ni -1.06 0 -2.184", "Si 3.231 0 -0.041", "Ni -1.089 0 3.39", "Si 0.595 0 -3.746", "Si 0.611 -3.329 1.824", "Si 0.611 3.329 1.824", "Si -1.936 -3.338 -0.023", "Si -1.936 3.338 -0.023", "Ni -3.648 0 -1.574", "Ni -3.56 1.705 0.56", "Ni -3.56 -1.705 0.56", "Ni 1.505 -3.374 -1.549", "Ni 1.505 3.374 -1.549", "Si 2.43 1.678 -2.809", "Si 2.43 -1.678 -2.809", "Si 2.463 1.674 2.787", "Si 2.463 -1.674 2.787"]}, "B bound to a vacancy on the Ni site": {"place in the crystal, Å": [-5.073, -2.507, -1.733], "nearest atoms, from there": ["B -0.542 0 0.467", "Si -1.385 0 -1.431", "Si 0.806 0 2.097", "Si 1.58 -1.688 -0.593", "Si 1.58 1.688 -0.593", "Si -0.966 1.76 1.322", "Si -0.966 -1.76 1.322", "Ni 2.556 0 0.653", "Ni -2.599 0 0.699", "Ni -0.051 1.792 -2.171", "Ni -0.051 -1.792 -2.171", "Ni 0.009 -3.362 0.001", "Ni 0.009 3.362 0.001", "Si 0.845 0 -3.34", "Si 3.397 0 -1.507", "Ni -0.086 -1.667 3.477", "Ni -0.086 1.667 3.477", "Si -3.501 1.663 -0.579", "Si -3.501 -1.663 -0.579", "Si -1.68 3.344 -1.519", "Si -1.68 -3.344 -1.519", "Ni 2.456 1.647 2.761", "Ni 2.456 -1.647 2.761", "Ni 2.459 -1.669 -2.787", "Ni 2.459 1.669 -2.787", "Ni -2.581 1.604 -2.734", "Ni -2.581 -1.604 -2.734"]}, "B on the Si site": {"place in the crystal, Å": [-4.198, -2.507, -5.11], "nearest atoms, from there": ["B 0.02 0 -0.108", "Ni -0.901 1.474 1.196", "Ni -0.901 -1.474 1.196", "Ni 1.588 0 -1.457", "Ni 1.564 -1.586 0.576", "Ni 1.564 1.586 0.576", "Ni -0.858 0 -2.185", "Si -1.786 -1.629 -0.921", "Si -1.786 1.629 -0.921", "Si 2.569 0 1.878", "Si -2.588 0 1.878", "Si -0.004 -3.285 0.029", "Si -0.004 3.285 0.029", "Si 0.727 -1.644 2.773", "Si 0.727 1.644 2.773", "Si 0.719 1.672 -2.775", "Si 0.719 -1.672 -2.775", "Ni -0.873 0 3.39", "Ni -3.423 0 -1.52", "Si 3.257 1.653 -0.921", "Si 3.257 -1.653 -0.921", "Ni -3.497 1.666 0.578", "Ni -3.497 -1.666 0.578", "Ni 1.672 3.336 -1.511", "Ni 1.672 -3.336 -1.511", "Ni -0.877 3.338 -2.189", "Ni -0.877 -3.338 -2.189"]}}, "run_times": ["r²SCAN relaxation of the perfect crystal in our DFT code (8 atoms): 19 s on 8 vCPUs (AMD EPYC).", "r²SCAN relaxations from several starts, without symmetry, in our DFT code, 4 runs (64 to 65 atoms): 488 to 1,597 s each on 16 vCPUs (AMD EPYC, Intel Xeon).", "r²SCAN relaxation in our DFT code, 4 runs (192 to 193 atoms): 358 to 431 s each on 16 vCPUs (AMD EPYC, Intel Xeon).", "r²SCAN search for lower electronic states in our DFT code, 3 runs (64 to 65 atoms): 415 to 470 s each on 16 vCPUs (AMD EPYC, Intel Xeon).", "PBEsol stresses of the perfect crystal, for its volume, in our DFT code (8 atoms): 35 s on 8 vCPUs (AMD EPYC).", "PBEsol search for lower electronic states in our DFT code, 3 runs (64 to 65 atoms): 172 to 193 s each on 16 vCPUs (AMD EPYC).", "RPBE stresses of the perfect crystal, for its volume, in our DFT code (8 atoms): 35 s on 8 vCPUs (AMD EPYC).", "RPBE search for lower electronic states in our DFT code, 3 runs (64 to 65 atoms): 188 to 258 s each on 16 vCPUs (AMD EPYC).", "r²SCAN residual resistivity in our DFT code, 8 runs (64 to 193 atoms): 127 to 626 s each on 16 vCPUs (AMD EPYC, Intel Xeon).", "PBEsol residual resistivity in our DFT code, 3 runs (192 to 193 atoms): 314 to 345 s each on 16 vCPUs (AMD EPYC).", "RPBE residual resistivity in our DFT code, 3 runs (192 to 193 atoms): 365 to 410 s each on 16 vCPUs (AMD EPYC).", "LAK stresses of the perfect crystal, for its volume, in our DFT code (8 atoms): 39 s on 8 vCPUs (AMD EPYC).", "LAK residual resistivity in our DFT code, 3 runs (192 to 193 atoms): 412 to 477 s each on 16 vCPUs (AMD EPYC).", "r²SCAN single point on the perfect supercell in our DFT code, 2 runs (64 to 192 atoms): 13 to 29 s each on 16 vCPUs (AMD EPYC).", "PBEsol single point on the perfect supercell in our DFT code (192 atoms): 24 s on 16 vCPUs (AMD EPYC).", "RPBE single point on the perfect supercell in our DFT code (192 atoms): 25 s on 16 vCPUs (AMD EPYC).", "r²SCAN stresses of the perfect crystal, for its volume, in our DFT code (8 atoms): 59 s on 8 vCPUs (AMD EPYC)."]}